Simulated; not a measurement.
{"formula": "CsLu2CuS4", "space_group": "Cmcm", "property": "electric field gradients and quadrupole couplings", "method": {"name": "r²SCAN", "program": "dft", "known_error": "In our tests on 74 crystals, 83 quadrupole couplings of various elements lay typically 10% from the measured ones, and within 25% four times in five, though small ones can be far off."}, "notes": ["The gradients are for atoms at rest. Vzz is the tensor's principal value of largest size. A coupling is the size of eQVzz/h, for the isotope's tabulated quadrupole moment Q (Stone, IAEA, INDC(NDS)-0833, 2021). A site's number counts its element's sites in the structure's order.", "Spin–orbit coupling is left out, which can move the gradients at and beside Lu. In our tests it moved some heavy elements' by next to nothing, and Bi's in Bi₂Se₃ by over half.", "The remaining notes are on the crystal's structure and ground state.", "r²SCAN puts Cu's and Ag's filled d levels too high, so such a compound's gap is typically 0.6 to 1.1 eV too narrow, and can close."], "structure": {"cell": {"a": 3.935, "b": 13.833, "c": 13.676}, "sites": [["Cs", "4c", 0, 0.1063, 0.25], ["Lu", "8f", 0, 0.3661, 0.0616], ["Cu", "4c", 0, 0.8299, 0.25], ["S", "4a", 0, 0, 0], ["S", "4c", 0, 0.4164, 0.25], ["S", "8f", 0, 0.2553, 0.6033]], "relaxed_in": "r²SCAN", "starting_structure": "a calculated one from the Open Quantum Materials Database"}, "values": {"sites": {"Cs": {"Vzz_1e21_V_per_m2": -5.81, "asymmetry": 0.78, "isotope": "133Cs", "quadrupole_coupling_size_MHz": 0.482, "highest_NQR_line_MHz": 0.097}, "Lu": {"Vzz_1e21_V_per_m2": 3.46, "asymmetry": 0.48, "isotope": "175Lu", "quadrupole_coupling_size_MHz": 292, "highest_NQR_line_MHz": 61.1}, "Cu": {"Vzz_1e21_V_per_m2": -3.4, "asymmetry": 0.45, "Vzz_axis": "along a", "isotope": "63Cu", "quadrupole_coupling_size_MHz": 18.1, "highest_NQR_line_MHz": 9.33}, "S1": {"Vzz_1e21_V_per_m2": -3.69, "asymmetry": 0.51, "isotope": "33S", "quadrupole_coupling_size_MHz": 6.19, "highest_NQR_line_MHz": 3.23}, "S2": {"Vzz_1e21_V_per_m2": 4.06, "asymmetry": 0.49, "isotope": "33S", "quadrupole_coupling_size_MHz": 6.82, "highest_NQR_line_MHz": 3.54}, "S3": {"Vzz_1e21_V_per_m2": 3.56, "asymmetry": 0.19, "isotope": "33S", "quadrupole_coupling_size_MHz": 5.97, "highest_NQR_line_MHz": 3.0}}}, "ground_state": {"method": "r²SCAN", "program": "dft", "energy_above_hull_meV_per_atom": 26, "magnetic_order": "none"}, "notes_on_the_results": {"notes": ["By Löwdin's projections, Cu's d orbitals hold 9.76 electrons, and dxy + dx²−y² − (dxz + dyz)/2 − dz² is −0.01, with z along the axis of Vzz. These counts move charge from anions to cations, so they compare only between sites with like neighbours, and to about 0.03 electron. A positive imbalance makes Vzz more positive, but uneven p orbitals, which aren't counted, often outweigh it."]}, "run_times": {"this_property": ["r²SCAN single point with electric field gradients (16 atoms, 96 k-points): 38 s on 4 vCPUs (Intel Xeon).", "r²SCAN single point (16 atoms, 96 k-points): 57 s on 4 vCPUs (Intel Xeon).", "Together these used 6.3 vCPU-minutes."]}}